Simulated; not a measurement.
{"formula": "Cs2UBr6", "space_group": "Fm-3m", "property": "electronic permittivity and Born charges", "method": {"name": "HSE06 perturbation theory, with the ions held, on the structure from r²SCAN+U (U = 1 eV on uranium), in its magnetic order and averaged over that order's domains", "program": "dft", "known_error": "In our tests of HSE06 on 15 magnetic insulators, beside four in which it gave no value or didn't finish, the electronic permittivity was typically 6% from the measured one, and no crystal's mean error was much over 10%, except in two compounds of Eu, whose values were 20 and 51% too high."}, "notes": ["The indices and the reflectance, at normal incidence, hold well below the gap and above the vibrations, and the polarisability is by Clausius and Mossotti's relation.", "Tensors have x along a and y in the plane of a and b, and a Born tensor is that of the atom at its site's listed position, with a row for each direction of the field.", "The structure's stability wasn't tested in HSE06.", "The values leave out spin–orbit coupling.", "The remaining notes are on the crystal's structure and ground state.", "The ground state's moments on uranium are the spins alone, without the orbital moments that spin–orbit coupling brings. The real moments on uranium, and their order, may be quite different, or they may vanish.", "In our tests on UO₂, CeO₂ and CeF₃, the gap in r²SCAN+U was about 1 to 3 eV too narrow (against the measured gaps in Chen and Kaltsoyannis, J. Phys. Chem. C 126, 11426, 2022; Lukens et al., Chemical Science, 2023; and Itoh et al., Journal of Luminescence, 2009).", "With spin–orbit coupling a gap in r²SCAN+U is usually too narrow, so it needn't be nearer the real one than the gap without.", "r²SCAN+U can choose the wrong magnetic order, or give one to a crystal that really has none.", "With a U, an order of the f orbitals can distort a crystal far more than it really does."], "caution": "The crystal's structure or ground state is in some doubt; see the notes after the results.", "values": {"electronic_permittivity": 3.0, "refractive_index": 1.73, "principal_refractive_indices": [1.732, 1.732, 1.732], "birefringence": 0.0, "reflectance_below_the_gap": 0.072, "electronic_polarisability_Å3_per_formula_unit": 33.8, "electronic_permittivity_tensor": [[3.0, 0, 0], [0, 3.0, 0], [0, 0, 3.0]], "born_charges_e": [{"site": "Cs", "mean": 1.33}, {"site": "U", "mean": 3.89}, {"site": "Br", "mean": -1.09, "tensor": [[-1.87, 0, 0], [0, -0.71, 0], [0, 0, -0.71]]}]}, "structure": {"cell": {"a": 11.227}, "sites": [["Cs", "8c", 0.25, 0.25, 0.25], ["U", "4a", 0, 0, 0], ["Br", "24e", 0.2482, 0, 0]], "relaxed_in": "r²SCAN+U (U = 1 eV on uranium)", "starting_structure": "a calculated one from the Materials Project"}, "ground_state": {"method": "r²SCAN+U", "program": "dft", "energy_above_hull_meV_per_atom": 0, "magnetic_order": "ferromagnetic", "kind_of_order_is_decided_in_this_method": false}, "notes_on_the_results": {"notes": ["The remaining notes are on the crystal's structure and ground state.", "The crystal's relaxation began in space group I4/mmm with 9 atoms in the primitive cell, and ended within 0.03 Å of the higher symmetry of space group Fm-3m.", "The magnetic order is undecided, since the lowest states are too close to rank with confidence. The spins lie 7.9 Å or more apart and hardly couple, so they would be paramagnetic at all but the lowest temperatures.", "The gap depends on the order: in r²SCAN+U and on the same k-points, another state, with opposed spins and no net moment, has a gap that is 0.09 eV wider.", "An order of the f orbitals strains the crystal by up to 0.4% and shifts atoms by up to 0.01 Å, which is averaged out in the structure that is given."]}, "run_times": {"this_property": ["HSE06 single point (9 atoms, 16 k-points, spin-polarised): 9.6 min on 16 vCPUs (Intel Xeon).", "HSE06 DFPT permittivity and Born charges with their ground state (9 atoms, 16 k-points, spin-polarised): 25 min on 32 vCPUs (Intel Xeon).", "Together these used 16 vCPU-hours."]}}